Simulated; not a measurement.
{"material": "amorphous Ga₀.₆Dy₀.₄O₁.₅ on GaN", "family": "amorphous insulators on GaN and silicon carbide", "design": {"channel": "GaN", "host": "Ga", "guest": "Dy", "share": 0.4, "nitrogen": 0}, "what": "one periodic stack of amorphous Ga₀.₆Dy₀.₄O₁.₅ and GaN(0001), with two interfaces", "formula": "Dy19Ga149H18N120O81", "method": "Quenched from the melt with the learned potential PET-MAD, and partly relaxed in r²SCAN (our DFT code) with the channel's inner planes held. The barriers use this stack's line-up, HSE06 edges for the channel, and dielectric-dependent PBE0 edges for the vibrating glass. The channel is two mirrored halves, whose backs are capped with hydrogen and face each other across a gap.", "check_against_measurements": {"summary": "Barriers for holes were compared with 18 photoemission values from three groups, mostly of simple oxides on GaN. A change of insulator within one group's values was 0.63 eV off, against 1.03 eV for predicting no change, but among the metal oxides alone it was hardly better than predicting no change. Barriers for electrons failed the same check (1.6 eV off, no better than no change), and oxynitrides, the interface's own dipole and the other properties are unchecked.", "properties": {"barrier for holes": {"bar": "missed, with an error in a change of 0.63 eV, where 0.5 was allowed and predicting no change gives 1.03", "least_change_taken_as_resolved": "0.65 eV"}}, "failed": {"barrier for electrons": "an error in a change of 1.63 eV, against a bar of 0.50 and 1.60 for predicting no change"}}, "known_limit": "Against 12 measured cases on GaN and SiC, ten of this method's conduction edges were within about 0.8 eV, as often high as low. MgO's was about 3 eV too low, and that of an oxide of Al and Ti 1.5 eV too high. So a change in the barrier for electrons between insulators was no better than predicting none. Where our DFT code holds a lanthanide's 4f shell in the core, it uses pslibrary's PAW files with an added f projector. That projector was set by agreement with VASP, so a repeat in VASP isn't wholly independent.", "caveats": ["The learned potential treated Dy as Y. DFT has Dy with its 4f shell in the core, so the edges leave out any 4f levels.", "By our own rule, a cell is partly crystallised if its cations' strongest Bragg peak is over half a perfect crystal's. Glassy ones have 0.15 to 0.4 of it, and some lie between.", "The hybrid's gaps of these glasses can miss those of real films by about 2 eV either way. Silica's is 9.9 eV against a measured 8.9 (Afanas'ev and Stesmans, 2000), and MgO's barriers on GaN are 2.3 eV for holes and 0.1 for electrons, against a measured 1.2 and 2.8 (Supardan and colleagues, 2019)."], "against_photoemission": "This very pair wasn't compared. In the check's Ga₂O₃ on GaN, the insulator's conduction edge over the channel's valence edge is 0.38 eV below one group's measured value, and the barrier for holes is within 0.1 eV of one group's measured value. This design may miss by another amount.", "quench_ps": 13.8, "partly_crystallised": false, "strongest_bragg_peak_of_the_cations": 0.199, "barriers_ev": {"electrons": 0.64, "holes": 1.418}, "r2scan_gap_at_one_k_point_ev": 2.133, "largest_force_left_ev_angstrom": 0.051, "structure_from_learned_potential": {"lattice_angstrom": [[9.567, 5.524, 0.0], [-9.567, 5.524, 0.0], [0.0, 0.0, 48.171]], "sites_fractional": [["Ga", 0.9927, 0.4979, 0.5831], ["Ga", 0.1629, 0.8382, 0.5794], ["Ga", 0.9953, 0.9985, 0.5811], ["Ga", 0.159, 0.3295, 0.5834], ["Ga", 0.3267, 0.6701, 0.5829], ["Ga", 0.332, 0.1692, 0.582], ["Ga", 0.4971, 0.5031, 0.5839], ["Ga", 0.6626, 0.8333, 0.5798], ["Ga", 0.4959, 0.0004, 0.58], ["Ga", 0.6635, 0.3301, 0.5842], ["Ga", 0.8305, 0.6653, 0.5828], ["Ga", 0.8291, 0.1663, 0.5815], ["N", 0.1598, 0.6666, 0.5694], ["N", 0.3317, 0.0039, 0.5678], ["N", 0.1637, 0.167, 0.569], ["N", 0.3265, 0.5, 0.5709], ["N", 0.4932, 0.8311, 0.568], ["N", 0.4994, 0.336, 0.5702], ["N", 0.6625, 0.6651, 0.5687], ["N", 0.8312, 0.0015, 0.5685], ["N", 0.6647, 0.1672, 0.5685], ["N", 0.8272, 0.496, 0.5696], ["N", 0.9941, 0.8334, 0.5679], ["N", 0.9961, 0.3335, 0.5693], ["Ga", 0.1658, 0.666, 0.5286], ["Ga", 0.3333, 0.001, 0.5278], ["Ga", 0.1666, 0.167, 0.5286], ["Ga", 0.3327, 0.5, 0.5295], ["Ga", 0.4987, 0.8325, 0.528], ["Ga", 0.5007, 0.3342, 0.5292], ["Ga", 0.6661, 0.6656, 0.5286], ["Ga", 0.8335, 0.0006, 0.5281], ["Ga", 0.667, 0.1677, 0.5283], ["Ga", 0.8323, 0.4992, 0.5291], ["Ga", 0.9985, 0.833, 0.528], ["Ga", 0.9999, 0.3337, 0.5288], ["N", 0.0, 0.5, 0.5153], ["N", 0.1667, 0.8333, 0.5153], ["N", 0.0, 0.0, 0.5153], ["N", 0.1667, 0.3333, 0.5153], ["N", 0.3333, 0.6667, 0.5153], ["N", 0.3333, 0.1667, 0.5153], ["N", 0.5, 0.5, 0.5153], ["N", 0.6667, 0.8333, 0.5153], ["N", 0.5, 0.0, 0.5153], ["N", 0.6667, 0.3333, 0.5153], ["N", 0.8333, 0.6667, 0.5153], ["N", 0.8333, 0.1667, 0.5153], ["Ga", 0.0, 0.5, 0.4746], ["Ga", 0.1667, 0.8333, 0.4746], ["Ga", 0.0, 0.0, 0.4746], ["Ga", 0.1667, 0.3333, 0.4746], ["Ga", 0.3333, 0.6667, 0.4746], ["Ga", 0.3333, 0.1667, 0.4746], ["Ga", 0.5, 0.5, 0.4746], ["Ga", 0.6667, 0.8333, 0.4746], ["Ga", 0.5, 0.0, 0.4746], ["Ga", 0.6667, 0.3333, 0.4746], ["Ga", 0.8333, 0.6667, 0.4746], ["Ga", 0.8333, 0.1667, 0.4746], ["N", 0.1667, 0.6667, 0.4613], ["N", 0.3333, 1.0, 0.4613], ["N", 0.1667, 0.1667, 0.4613], ["N", 0.3333, 0.5, 0.4613], ["N", 0.5, 0.8333, 0.4613], ["N", 0.5, 0.3333, 0.4613], ["N", 0.6667, 0.6667, 0.4613], ["N", 0.8333, 1.0, 0.4613], ["N", 0.6667, 0.1667, 0.4613], ["N", 0.8333, 0.5, 0.4613], ["N", 0.0, 0.8333, 0.4613], ["N", 1.0, 0.3333, 0.4613], ["Ga", 0.1667, 0.6667, 0.4207], ["Ga", 0.3333, 1.0, 0.4207], ["Ga", 0.1667, 0.1667, 0.4207], ["Ga", 0.3333, 0.5, 0.4207], ["Ga", 0.5, 0.8333, 0.4207], ["Ga", 0.5, 0.3333, 0.4207], ["Ga", 0.6667, 0.6667, 0.4207], ["Ga", 0.8333, 1.0, 0.4207], ["Ga", 0.6667, 0.1667, 0.4207], ["Ga", 0.8333, 0.5, 0.4207], ["Ga", 0.0, 0.8333, 0.4207], ["Ga", 1.0, 0.3333, 0.4207], ["N", 0.0, 0.5, 0.4074], ["N", 0.1667, 0.8333, 0.4074], ["N", 0.0, 0.0, 0.4074], ["N", 0.1667, 0.3333, 0.4074], ["N", 0.3333, 0.6667, 0.4074], ["N", 0.3333, 0.1667, 0.4074], ["N", 0.5, 0.5, 0.4074], ["N", 0.6667, 0.8333, 0.4074], ["N", 0.5, 0.0, 0.4074], ["N", 0.6667, 0.3333, 0.4074], ["N", 0.8333, 0.6667, 0.4074], ["N", 0.8333, 0.1667, 0.4074], ["Ga", 0.0, 0.5, 0.3668], ["Ga", 0.1667, 0.8333, 0.3668], ["Ga", 0.0, 0.0, 0.3668], ["Ga", 0.1667, 0.3333, 0.3668], ["Ga", 0.3333, 0.6667, 0.3668], ["Ga", 0.3333, 0.1667, 0.3668], ["Ga", 0.5, 0.5, 0.3668], ["Ga", 0.6667, 0.8333, 0.3668], ["Ga", 0.5, 0.0, 0.3668], ["Ga", 0.6667, 0.3333, 0.3668], ["Ga", 0.8333, 0.6667, 0.3668], ["Ga", 0.8333, 0.1667, 0.3668], ["N", 0.1667, 0.6667, 0.3535], ["N", 0.3333, 1.0, 0.3535], ["N", 0.1667, 0.1667, 0.3535], ["N", 0.3333, 0.5, 0.3535], ["N", 0.5, 0.8333, 0.3535], ["N", 0.5, 0.3333, 0.3535], ["N", 0.6667, 0.6667, 0.3535], ["N", 0.8333, 1.0, 0.3535], ["N", 0.6667, 0.1667, 0.3535], ["N", 0.8333, 0.5, 0.3535], ["N", 0.0, 0.8333, 0.3535], ["N", 1.0, 0.3333, 0.3535], ["H", 0.3333, 1.0, 0.3323], ["H", 0.1667, 0.1667, 0.3323], ["H", 0.3333, 0.5, 0.3323], ["H", 0.5, 0.8333, 0.3323], ["H", 0.6667, 0.6667, 0.3323], ["H", 0.6667, 0.1667, 0.3323], ["H", 0.8333, 0.5, 0.3323], ["H", 0.0, 0.8333, 0.3323], ["H", 1.0, 0.3333, 0.3323], ["Ga", 0.9969, 0.4953, 0.0024], ["Ga", 0.1613, 0.8265, 0.9992], ["Ga", 0.0013, 0.994, 0.0013], ["Ga", 0.1648, 0.3278, 0.0009], ["Ga", 0.332, 0.6574, 0.0025], ["Ga", 0.3305, 0.1583, 0.9963], ["Ga", 0.4972, 0.4906, 0.9996], ["Ga", 0.6637, 0.8269, 0.0026], ["Ga", 0.4941, 0.9901, 0.9996], ["Ga", 0.6617, 0.3234, 0.9984], ["Ga", 0.8294, 0.6552, 0.001], ["Ga", 0.8328, 0.1602, 0.9959], ["N", 0.1666, 0.663, 0.0137], ["N", 0.3289, 0.9942, 0.0126], ["N", 0.1676, 0.162, 0.0128], ["N", 0.3319, 0.4921, 0.0142], ["N", 0.4976, 0.8274, 0.0143], ["N", 0.4955, 0.324, 0.0122], ["N", 0.6628, 0.6581, 0.0139], ["N", 0.8325, 0.9968, 0.0125], ["N", 0.6653, 0.1569, 0.0115], ["N", 0.8266, 0.4896, 0.014], ["N", 0.9965, 0.8234, 0.014], ["N", 0.9956, 0.3248, 0.0132], ["Ga", 0.1668, 0.6671, 0.0541], ["Ga", 0.3327, 1.0, 0.0531], ["Ga", 0.168, 0.1663, 0.0535], ["Ga", 0.3336, 0.4988, 0.0543], ["Ga", 0.4999, 0.8335, 0.0544], ["Ga", 0.4992, 0.3315, 0.053], ["Ga", 0.6661, 0.6649, 0.0541], ["Ga", 0.8338, 0.0011, 0.0535], ["Ga", 0.6674, 0.1656, 0.0527], ["Ga", 0.8317, 0.4984, 0.0541], ["Ga", 0.9999, 0.8318, 0.0541], ["Ga", 0.9989, 0.3312, 0.0536], ["N", 0.0, 0.5, 0.0672], ["N", 0.1667, 0.8333, 0.0672], ["N", 0.0, 0.0, 0.0672], ["N", 0.1667, 0.3333, 0.0672], ["N", 0.3333, 0.6667, 0.0672], ["N", 0.3333, 0.1667, 0.0672], ["N", 0.5, 0.5, 0.0672], ["N", 0.6667, 0.8333, 0.0672], ["N", 0.5, 0.0, 0.0672], ["N", 0.6667, 0.3333, 0.0672], ["N", 0.8333, 0.6667, 0.0672], ["N", 0.8333, 0.1667, 0.0672], ["Ga", 0.0, 0.5, 0.1078], ["Ga", 0.1667, 0.8333, 0.1078], ["Ga", 0.0, 0.0, 0.1078], ["Ga", 0.1667, 0.3333, 0.1078], ["Ga", 0.3333, 0.6667, 0.1078], ["Ga", 0.3333, 0.1667, 0.1078], ["Ga", 0.5, 0.5, 0.1078], ["Ga", 0.6667, 0.8333, 0.1078], ["Ga", 0.5, 0.0, 0.1078], ["Ga", 0.6667, 0.3333, 0.1078], ["Ga", 0.8333, 0.6667, 0.1078], ["Ga", 0.8333, 0.1667, 0.1078], ["N", 0.1667, 0.6667, 0.1211], ["N", 0.3333, 1.0, 0.1211], ["N", 0.1667, 0.1667, 0.1211], ["N", 0.3333, 0.5, 0.1211], ["N", 0.5, 0.8333, 0.1211], ["N", 0.5, 0.3333, 0.1211], ["N", 0.6667, 0.6667, 0.1211], ["N", 0.8333, 1.0, 0.1211], ["N", 0.6667, 0.1667, 0.1211], ["N", 0.8333, 0.5, 0.1211], ["N", 0.0, 0.8333, 0.1211], ["N", 1.0, 0.3333, 0.1211], ["Ga", 0.1667, 0.6667, 0.1617], ["Ga", 0.3333, 1.0, 0.1617], ["Ga", 0.1667, 0.1667, 0.1617], ["Ga", 0.3333, 0.5, 0.1617], ["Ga", 0.5, 0.8333, 0.1617], ["Ga", 0.5, 0.3333, 0.1617], ["Ga", 0.6667, 0.6667, 0.1617], ["Ga", 0.8333, 1.0, 0.1617], ["Ga", 0.6667, 0.1667, 0.1617], ["Ga", 0.8333, 0.5, 0.1617], ["Ga", 0.0, 0.8333, 0.1617], ["Ga", 1.0, 0.3333, 0.1617], ["N", 0.0, 0.5, 0.175], ["N", 0.1667, 0.8333, 0.175], ["N", 0.0, 0.0, 0.175], ["N", 0.1667, 0.3333, 0.175], ["N", 0.3333, 0.6667, 0.175], ["N", 0.3333, 0.1667, 0.175], ["N", 0.5, 0.5, 0.175], ["N", 0.6667, 0.8333, 0.175], ["N", 0.5, 0.0, 0.175], ["N", 0.6667, 0.3333, 0.175], ["N", 0.8333, 0.6667, 0.175], ["N", 0.8333, 0.1667, 0.175], ["Ga", 0.0, 0.5, 0.2157], ["Ga", 0.1667, 0.8333, 0.2157], ["Ga", 0.0, 0.0, 0.2157], ["Ga", 0.1667, 0.3333, 0.2157], ["Ga", 0.3333, 0.6667, 0.2157], ["Ga", 0.3333, 0.1667, 0.2157], ["Ga", 0.5, 0.5, 0.2157], ["Ga", 0.6667, 0.8333, 0.2157], ["Ga", 0.5, 0.0, 0.2157], ["Ga", 0.6667, 0.3333, 0.2157], ["Ga", 0.8333, 0.6667, 0.2157], ["Ga", 0.8333, 0.1667, 0.2157], ["N", 0.1667, 0.6667, 0.2289], ["N", 0.3333, 1.0, 0.2289], ["N", 0.1667, 0.1667, 0.2289], ["N", 0.3333, 0.5, 0.2289], ["N", 0.5, 0.8333, 0.2289], ["N", 0.5, 0.3333, 0.2289], ["N", 0.6667, 0.6667, 0.2289], ["N", 0.8333, 1.0, 0.2289], ["N", 0.6667, 0.1667, 0.2289], ["N", 0.8333, 0.5, 0.2289], ["N", 0.0, 0.8333, 0.2289], ["N", 1.0, 0.3333, 0.2289], ["H", 0.3333, 1.0, 0.2501], ["H", 0.1667, 0.1667, 0.2501], ["H", 0.3333, 0.5, 0.2501], ["H", 0.5, 0.8333, 0.2501], ["H", 0.6667, 0.6667, 0.2501], ["H", 0.6667, 0.1667, 0.2501], ["H", 0.8333, 0.5, 0.2501], ["H", 0.0, 0.8333, 0.2501], ["H", 1.0, 0.3333, 0.2501], ["O", 0.7961, 0.9464, 0.8692], ["O", 0.1116, 0.2672, 0.7574], ["Dy", 0.6992, 0.704, 0.6447], ["O", 0.104, 0.5086, 0.7952], ["Dy", 0.4712, 0.5072, 0.7065], ["Dy", 0.29, 0.1494, 0.8713], ["O", 0.4462, 0.3563, 0.8951], ["O", 0.6388, 0.0249, 0.8266], ["O", 0.7813, 0.5676, 0.9011], ["O", 0.6824, 0.1726, 0.7269], ["Ga", 0.6753, 0.1499, 0.7663], ["Ga", 0.0147, 0.3529, 0.9493], ["O", 0.4373, 0.3754, 0.7426], ["Dy", 0.3024, 0.3128, 0.9333], ["Ga", 0.6621, 0.1447, 0.6387], ["O", 0.6954, 0.2889, 0.905], ["Ga", 0.6646, 0.8937, 0.8426], ["Ga", 0.4495, 0.5237, 0.8846], ["O", 0.7636, 0.5993, 0.769], ["Dy", 0.5303, 0.1335, 0.9305], ["Ga", 0.1772, 0.5528, 0.8995], ["Ga", 0.5116, 0.8471, 0.6348], ["Ga", 0.4805, 0.787, 0.7507], ["O", 0.2838, 0.4708, 0.9034], ["O", 0.1619, 0.3389, 0.9623], ["Ga", 0.4758, 0.234, 0.8046], ["O", 0.3224, 0.5846, 0.7048], ["O", 0.6568, 0.8407, 0.6175], ["O", 0.211, 0.0879, 0.727], ["Dy", 0.3284, 0.0196, 0.7013], ["Dy", 0.2866, 0.4883, 0.6493], ["O", 0.8603, 0.1757, 0.9561], ["O", 0.1688, 0.6135, 0.8636], ["Ga", 0.505, 0.6569, 0.9482], ["O", 0.133, 0.313, 0.6222], ["O", 0.6142, 0.5803, 0.863], ["O", 0.4933, 0.705, 0.662], ["Dy", 0.6442, 0.3919, 0.8743], ["Ga", 0.5418, 0.5727, 0.8284], ["O", 0.8749, 0.0138, 0.7304], ["O", 0.1645, 0.868, 0.6171], ["Dy", 0.1353, 0.9623, 0.9277], ["O", 0.3444, 0.0505, 0.9032], ["Ga", 0.8652, 0.5528, 0.7459], ["O", 0.8217, 0.6504, 0.9623], ["O", 0.7784, 0.2739, 0.672], ["O", 0.6047, 0.99, 0.6635], ["O", 0.4829, 0.2578, 0.8426], ["O", 0.106, 0.4873, 0.67], ["O", 0.0523, 0.827, 0.8905], ["O", 0.3676, 0.5125, 0.8451], ["O", 0.2845, 0.7268, 0.7507], ["O", 0.4787, 0.4908, 0.9609], ["O", 0.006, 0.0157, 0.6205], ["Ga", 0.671, 0.2935, 0.7026], ["Ga", 0.4813, 0.9438, 0.8071], ["Dy", 0.0052, 0.9777, 0.7012], ["O", 0.8301, 0.1688, 0.621], ["Ga", 0.949, 0.0876, 0.7645], ["O", 0.3222, 0.1512, 0.9577], ["Ga", 0.9774, 0.1544, 0.6374], ["O", 0.8332, 0.6712, 0.6198], ["Dy", 0.1056, 0.7773, 0.8527], ["O", 0.0011, 0.5114, 0.6213], ["O", 0.6534, 0.3114, 0.9607], ["O", 0.9485, 0.5904, 0.6725], ["O", 0.3466, 0.3673, 0.6739], ["O", 0.944, 0.103, 0.6736], ["Dy", 0.4943, 0.3365, 0.6482], ["O", 0.5344, 0.6528, 0.7496], ["O", 0.166, 0.9906, 0.8387], ["Ga", 0.83, 0.8138, 0.9525], ["O", 0.615, 0.9917, 0.9107], ["O", 0.2805, 0.8021, 0.6849], ["O", 0.1465, 0.1455, 0.9062], ["O", 0.4841, 0.7884, 0.8612], ["Dy", 0.822, 0.4701, 0.9347], ["O", 0.5215, 0.45, 0.8014], ["Ga", 0.8271, 0.6257, 0.6927], ["O", 0.3803, 0.028, 0.8026], ["Ga", 0.1913, 0.6923, 0.785], ["O", 0.1683, 0.9778, 0.6708], ["O", 0.3244, 0.6974, 0.6222], ["O", 0.3511, 0.664, 0.9634], ["Ga", 0.4268, 0.7645, 0.6907], ["O", 0.6509, 0.2966, 0.6228], ["O", 0.5014, 0.2037, 0.6847], ["Dy", 0.1299, 0.6015, 0.7121], ["O", 0.5069, 0.9999, 0.6179], ["O", 0.8941, 0.6973, 0.8407], ["O", 0.8604, 0.1916, 0.7748], ["O", 0.7298, 0.4642, 0.7179], ["O", 0.2915, 0.1811, 0.788], ["O", 0.6641, 0.7574, 0.8172], ["Ga", 0.0201, 0.3698, 0.7706], ["O", 0.8608, 0.8875, 0.9182], ["Dy", 0.7499, 0.0565, 0.6998], ["Ga", 0.2628, 0.2304, 0.7536], ["Ga", 0.3214, 0.6487, 0.843], ["O", 0.6383, 0.5258, 0.6748], ["O", 0.6208, 0.2649, 0.7808], ["O", 0.5487, 0.8756, 0.7165], ["Ga", 0.1919, 0.9951, 0.8009], ["O", 0.3237, 0.1706, 0.6207], ["O", 0.3065, 0.7448, 0.9123], ["O", 0.977, 0.7034, 0.7222], ["O", 0.4906, 0.5055, 0.6223], ["Ga", 0.5656, 0.519, 0.7666], ["O", 0.3371, 0.7551, 0.812], ["O", 0.0088, 0.4211, 0.914], ["Ga", 0.1668, 0.0186, 0.6341], ["O", 0.166, 0.8164, 0.9602], ["O", 0.8349, 0.792, 0.6828], ["O", 0.9947, 0.9778, 0.7852], ["Ga", 0.313, 0.798, 0.9493], ["O", 0.099, 0.7918, 0.7941], ["O", 0.5591, 0.9522, 0.7714], ["O", 0.9975, 0.9638, 0.9641], ["O", 0.9918, 0.4916, 0.9647], ["O", 0.4687, 0.9608, 0.9616], ["O", 0.971, 0.463, 0.7436], ["Dy", 0.138, 0.7117, 0.6456], ["Ga", 0.9279, 0.4275, 0.6554], ["Dy", 0.8267, 0.7574, 0.881], ["O", 0.6646, 0.8082, 0.9637], ["Dy", 0.8686, 0.7652, 0.8011], ["O", 0.5419, 0.687, 0.9105], ["Ga", 0.4913, 0.8204, 0.8986], ["Dy", 0.8353, 0.0617, 0.9091]]}, "structure_after_r2scan": {"lattice_angstrom": [[9.567, 5.524, 0.0], [-9.567, 5.524, 0.0], [0.0, 0.0, 48.171]], "sites_fractional": [["Ga", 0.9981, 0.5014, 0.5836], ["Ga", 0.167, 0.8419, 0.5799], ["Ga", 0.0, 0.0017, 0.5815], ["Ga", 0.1639, 0.333, 0.5837], ["Ga", 0.3324, 0.6738, 0.5831], ["Ga", 0.337, 0.1733, 0.5824], ["Ga", 0.5022, 0.5067, 0.5843], ["Ga", 0.6676, 0.8367, 0.5799], ["Ga", 0.5004, 0.0036, 0.5805], ["Ga", 0.6682, 0.333, 0.5843], ["Ga", 0.835, 0.6683, 0.5829], ["Ga", 0.8338, 0.1696, 0.5817], ["N", 0.1649, 0.6706, 0.5698], ["N", 0.3362, 0.0073, 0.5682], ["N", 0.1682, 0.1703, 0.5692], ["N", 0.3312, 0.5033, 0.5712], ["N", 0.498, 0.8347, 0.5682], ["N", 0.5042, 0.3396, 0.5704], ["N", 0.6668, 0.6684, 0.5688], ["N", 0.8362, 0.005, 0.5686], ["N", 0.669, 0.1699, 0.5687], ["N", 0.8322, 0.4988, 0.5698], ["N", 0.9986, 0.8368, 0.5681], ["N", 0.0008, 0.3367, 0.5695], ["Ga", 0.1663, 0.6665, 0.5288], ["Ga", 0.334, 0.0015, 0.528], ["Ga", 0.1671, 0.1675, 0.5287], ["Ga", 0.3332, 0.5003, 0.5296], ["Ga", 0.4992, 0.833, 0.5281], ["Ga", 0.5013, 0.3347, 0.5293], ["Ga", 0.6666, 0.666, 0.5287], ["Ga", 0.8342, 0.001, 0.5282], ["Ga", 0.6674, 0.1679, 0.5284], ["Ga", 0.8329, 0.4995, 0.5292], ["Ga", 0.999, 0.8334, 0.5281], ["Ga", 0.0005, 0.3342, 0.5289], ["N", 0.0, 0.5, 0.5153], ["N", 0.1667, 0.8333, 0.5153], ["N", 0.0, 0.0, 0.5153], ["N", 0.1667, 0.3333, 0.5153], ["N", 0.3333, 0.6667, 0.5153], ["N", 0.3333, 0.1667, 0.5153], ["N", 0.5, 0.5, 0.5153], ["N", 0.6667, 0.8333, 0.5153], ["N", 0.5, 0.0, 0.5153], ["N", 0.6667, 0.3333, 0.5153], ["N", 0.8333, 0.6667, 0.5153], ["N", 0.8333, 0.1667, 0.5153], ["Ga", 0.0, 0.5, 0.4746], ["Ga", 0.1667, 0.8333, 0.4746], ["Ga", 0.0, 0.0, 0.4746], ["Ga", 0.1667, 0.3333, 0.4746], ["Ga", 0.3333, 0.6667, 0.4746], ["Ga", 0.3333, 0.1667, 0.4746], ["Ga", 0.5, 0.5, 0.4746], ["Ga", 0.6667, 0.8333, 0.4746], ["Ga", 0.5, 0.0, 0.4746], ["Ga", 0.6667, 0.3333, 0.4746], ["Ga", 0.8333, 0.6667, 0.4746], ["Ga", 0.8333, 0.1667, 0.4746], ["N", 0.1667, 0.6667, 0.4613], ["N", 0.3333, 1.0, 0.4613], ["N", 0.1667, 0.1667, 0.4613], ["N", 0.3333, 0.5, 0.4613], ["N", 0.5, 0.8333, 0.4613], ["N", 0.5, 0.3333, 0.4613], ["N", 0.6667, 0.6667, 0.4613], ["N", 0.8333, 1.0, 0.4613], ["N", 0.6667, 0.1667, 0.4613], ["N", 0.8333, 0.5, 0.4613], ["N", 0.0, 0.8333, 0.4613], ["N", 1.0, 0.3333, 0.4613], ["Ga", 0.1667, 0.6667, 0.4207], ["Ga", 0.3333, 1.0, 0.4207], ["Ga", 0.1667, 0.1667, 0.4207], ["Ga", 0.3333, 0.5, 0.4207], ["Ga", 0.5, 0.8333, 0.4207], ["Ga", 0.5, 0.3333, 0.4207], ["Ga", 0.6667, 0.6667, 0.4207], ["Ga", 0.8333, 1.0, 0.4207], ["Ga", 0.6667, 0.1667, 0.4207], ["Ga", 0.8333, 0.5, 0.4207], ["Ga", 0.0, 0.8333, 0.4207], ["Ga", 1.0, 0.3333, 0.4207], ["N", 0.0, 0.5, 0.4074], ["N", 0.1667, 0.8333, 0.4074], ["N", 0.0, 0.0, 0.4074], ["N", 0.1667, 0.3333, 0.4074], ["N", 0.3333, 0.6667, 0.4074], ["N", 0.3333, 0.1667, 0.4074], ["N", 0.5, 0.5, 0.4074], ["N", 0.6667, 0.8333, 0.4074], ["N", 0.5, 0.0, 0.4074], ["N", 0.6667, 0.3333, 0.4074], ["N", 0.8333, 0.6667, 0.4074], ["N", 0.8333, 0.1667, 0.4074], ["Ga", 0.0, 0.5, 0.3668], ["Ga", 0.1667, 0.8333, 0.3668], ["Ga", 0.0, 0.0, 0.3668], ["Ga", 0.1667, 0.3333, 0.3668], ["Ga", 0.3333, 0.6667, 0.3668], ["Ga", 0.3333, 0.1667, 0.3668], ["Ga", 0.5, 0.5, 0.3668], ["Ga", 0.6667, 0.8333, 0.3668], ["Ga", 0.5, 0.0, 0.3668], ["Ga", 0.6667, 0.3333, 0.3668], ["Ga", 0.8333, 0.6667, 0.3668], ["Ga", 0.8333, 0.1667, 0.3668], ["N", 0.1667, 0.6667, 0.3535], ["N", 0.3333, 1.0, 0.3535], ["N", 0.1667, 0.1667, 0.3535], ["N", 0.3333, 0.5, 0.3535], ["N", 0.5, 0.8333, 0.3535], ["N", 0.5, 0.3333, 0.3535], ["N", 0.6667, 0.6667, 0.3535], ["N", 0.8333, 1.0, 0.3535], ["N", 0.6667, 0.1667, 0.3535], ["N", 0.8333, 0.5, 0.3535], ["N", 0.0, 0.8333, 0.3535], ["N", 1.0, 0.3333, 0.3535], ["H", 0.3333, 1.0, 0.3323], ["H", 0.1667, 0.1667, 0.3323], ["H", 0.3333, 0.5, 0.3323], ["H", 0.5, 0.8333, 0.3323], ["H", 0.6667, 0.6667, 0.3323], ["H", 0.6667, 0.1667, 0.3323], ["H", 0.8333, 0.5, 0.3323], ["H", 0.0, 0.8333, 0.3323], ["H", 1.0, 0.3333, 0.3323], ["Ga", 0.999, 0.4991, 0.0026], ["Ga", 0.1644, 0.831, 0.999], ["Ga", 0.0038, 0.998, 0.0014], ["Ga", 0.1674, 0.3322, 0.0006], ["Ga", 0.3344, 0.6617, 0.0023], ["Ga", 0.3325, 0.1629, 0.9965], ["Ga", 0.4999, 0.4953, 0.9996], ["Ga", 0.6664, 0.8311, 0.0025], ["Ga", 0.4975, 0.9952, 0.9999], ["Ga", 0.6644, 0.328, 0.9984], ["Ga", 0.8321, 0.6596, 0.0009], ["Ga", 0.8367, 0.1655, 0.9958], ["N", 0.1691, 0.667, 0.0136], ["N", 0.3316, 0.9985, 0.0126], ["N", 0.1696, 0.1663, 0.0129], ["N", 0.3344, 0.4964, 0.0141], ["N", 0.5004, 0.8314, 0.0142], ["N", 0.4979, 0.3285, 0.0122], ["N", 0.6655, 0.6621, 0.0138], ["N", 0.835, 0.0009, 0.0125], ["N", 0.6687, 0.1617, 0.0115], ["N", 0.8289, 0.4937, 0.014], ["N", 0.9994, 0.8273, 0.014], ["N", 0.9986, 0.3289, 0.0132], ["Ga", 0.1671, 0.6677, 0.054], ["Ga", 0.3329, 0.0005, 0.0531], ["Ga", 0.1682, 0.167, 0.0535], ["Ga", 0.3337, 0.4992, 0.0542], ["Ga", 0.5001, 0.8339, 0.0544], ["Ga", 0.4994, 0.3321, 0.0529], ["Ga", 0.6663, 0.6653, 0.0541], ["Ga", 0.834, 0.0016, 0.0534], ["Ga", 0.6678, 0.1663, 0.0527], ["Ga", 0.8318, 0.4989, 0.0541], ["Ga", 0.0003, 0.8322, 0.054], ["Ga", 0.9992, 0.3316, 0.0536], ["N", 0.0, 0.5, 0.0672], ["N", 0.1667, 0.8333, 0.0672], ["N", 0.0, 0.0, 0.0672], ["N", 0.1667, 0.3333, 0.0672], ["N", 0.3333, 0.6667, 0.0672], ["N", 0.3333, 0.1667, 0.0672], ["N", 0.5, 0.5, 0.0672], ["N", 0.6667, 0.8333, 0.0672], ["N", 0.5, 0.0, 0.0672], ["N", 0.6667, 0.3333, 0.0672], ["N", 0.8333, 0.6667, 0.0672], ["N", 0.8333, 0.1667, 0.0672], ["Ga", 0.0, 0.5, 0.1078], ["Ga", 0.1667, 0.8333, 0.1078], ["Ga", 0.0, 0.0, 0.1078], ["Ga", 0.1667, 0.3333, 0.1078], ["Ga", 0.3333, 0.6667, 0.1078], ["Ga", 0.3333, 0.1667, 0.1078], ["Ga", 0.5, 0.5, 0.1078], ["Ga", 0.6667, 0.8333, 0.1078], ["Ga", 0.5, 0.0, 0.1078], ["Ga", 0.6667, 0.3333, 0.1078], ["Ga", 0.8333, 0.6667, 0.1078], ["Ga", 0.8333, 0.1667, 0.1078], ["N", 0.1667, 0.6667, 0.1211], ["N", 0.3333, 1.0, 0.1211], ["N", 0.1667, 0.1667, 0.1211], ["N", 0.3333, 0.5, 0.1211], ["N", 0.5, 0.8333, 0.1211], ["N", 0.5, 0.3333, 0.1211], ["N", 0.6667, 0.6667, 0.1211], ["N", 0.8333, 1.0, 0.1211], ["N", 0.6667, 0.1667, 0.1211], ["N", 0.8333, 0.5, 0.1211], ["N", 0.0, 0.8333, 0.1211], ["N", 1.0, 0.3333, 0.1211], ["Ga", 0.1667, 0.6667, 0.1617], ["Ga", 0.3333, 1.0, 0.1617], ["Ga", 0.1667, 0.1667, 0.1617], ["Ga", 0.3333, 0.5, 0.1617], ["Ga", 0.5, 0.8333, 0.1617], ["Ga", 0.5, 0.3333, 0.1617], ["Ga", 0.6667, 0.6667, 0.1617], ["Ga", 0.8333, 1.0, 0.1617], ["Ga", 0.6667, 0.1667, 0.1617], ["Ga", 0.8333, 0.5, 0.1617], ["Ga", 0.0, 0.8333, 0.1617], ["Ga", 1.0, 0.3333, 0.1617], ["N", 0.0, 0.5, 0.175], ["N", 0.1667, 0.8333, 0.175], ["N", 0.0, 0.0, 0.175], ["N", 0.1667, 0.3333, 0.175], ["N", 0.3333, 0.6667, 0.175], ["N", 0.3333, 0.1667, 0.175], ["N", 0.5, 0.5, 0.175], ["N", 0.6667, 0.8333, 0.175], ["N", 0.5, 0.0, 0.175], ["N", 0.6667, 0.3333, 0.175], ["N", 0.8333, 0.6667, 0.175], ["N", 0.8333, 0.1667, 0.175], ["Ga", 0.0, 0.5, 0.2157], ["Ga", 0.1667, 0.8333, 0.2157], ["Ga", 0.0, 0.0, 0.2157], ["Ga", 0.1667, 0.3333, 0.2157], ["Ga", 0.3333, 0.6667, 0.2157], ["Ga", 0.3333, 0.1667, 0.2157], ["Ga", 0.5, 0.5, 0.2157], ["Ga", 0.6667, 0.8333, 0.2157], ["Ga", 0.5, 0.0, 0.2157], ["Ga", 0.6667, 0.3333, 0.2157], ["Ga", 0.8333, 0.6667, 0.2157], ["Ga", 0.8333, 0.1667, 0.2157], ["N", 0.1667, 0.6667, 0.2289], ["N", 0.3333, 1.0, 0.2289], ["N", 0.1667, 0.1667, 0.2289], ["N", 0.3333, 0.5, 0.2289], ["N", 0.5, 0.8333, 0.2289], ["N", 0.5, 0.3333, 0.2289], ["N", 0.6667, 0.6667, 0.2289], ["N", 0.8333, 1.0, 0.2289], ["N", 0.6667, 0.1667, 0.2289], ["N", 0.8333, 0.5, 0.2289], ["N", 0.0, 0.8333, 0.2289], ["N", 1.0, 0.3333, 0.2289], ["H", 0.3333, 1.0, 0.2501], ["H", 0.1667, 0.1667, 0.2501], ["H", 0.3333, 0.5, 0.2501], ["H", 0.5, 0.8333, 0.2501], ["H", 0.6667, 0.6667, 0.2501], ["H", 0.6667, 0.1667, 0.2501], ["H", 0.8333, 0.5, 0.2501], ["H", 0.0, 0.8333, 0.2501], ["H", 1.0, 0.3333, 0.2501], ["O", 0.8064, 0.9606, 0.8696], ["O", 0.1308, 0.288, 0.757], ["Dy", 0.7132, 0.7142, 0.645], ["O", 0.1232, 0.5298, 0.7954], ["Dy", 0.4931, 0.5298, 0.7063], ["Dy", 0.2936, 0.16, 0.8717], ["O", 0.453, 0.3691, 0.8949], ["O", 0.6513, 0.0438, 0.8269], ["O", 0.794, 0.5811, 0.9006], ["O", 0.7046, 0.1928, 0.7278], ["Ga", 0.6952, 0.1691, 0.7671], ["Ga", 0.0217, 0.363, 0.9488], ["O", 0.4563, 0.3961, 0.7422], ["Dy", 0.3096, 0.3221, 0.9331], ["Ga", 0.6726, 0.1528, 0.639], ["O", 0.7002, 0.3006, 0.9052], ["Ga", 0.6771, 0.9122, 0.8428], ["Ga", 0.4566, 0.536, 0.8841], ["O", 0.7815, 0.618, 0.7686], ["Dy", 0.5378, 0.1421, 0.9304], ["Ga", 0.1863, 0.5668, 0.899], ["Ga", 0.5245, 0.8552, 0.6354], ["Ga", 0.4962, 0.8051, 0.7509], ["O", 0.2903, 0.4821, 0.9031], ["O", 0.1679, 0.3477, 0.9621], ["Ga", 0.4884, 0.2505, 0.8048], ["O", 0.3394, 0.6011, 0.7063], ["O", 0.6665, 0.8464, 0.6176], ["O", 0.226, 0.1026, 0.7273], ["Dy", 0.3417, 0.033, 0.7017], ["Dy", 0.2997, 0.4963, 0.6495], ["O", 0.8686, 0.1841, 0.9561], ["O", 0.1811, 0.6318, 0.8635], ["Ga", 0.5084, 0.6639, 0.9479], ["O", 0.1438, 0.3196, 0.6227], ["O", 0.6246, 0.5943, 0.8631], ["O", 0.5062, 0.7145, 0.6629], ["Dy", 0.6511, 0.4041, 0.8742], ["Ga", 0.5559, 0.5917, 0.8283], ["O", 0.8918, 0.0314, 0.7308], ["O", 0.1717, 0.8741, 0.6177], ["Dy", 0.1397, 0.9728, 0.9278], ["O", 0.3502, 0.067, 0.9042], ["Ga", 0.8844, 0.5725, 0.7458], ["O", 0.8265, 0.656, 0.9622], ["O", 0.792, 0.2853, 0.6723], ["O", 0.6194, 0.9999, 0.6638], ["O", 0.4866, 0.2692, 0.8428], ["O", 0.1215, 0.4964, 0.6708], ["O", 0.066, 0.8479, 0.889], ["O", 0.3811, 0.5324, 0.8447], ["O", 0.3003, 0.7464, 0.7507], ["O", 0.4823, 0.4982, 0.9609], ["O", 0.0141, 0.0214, 0.621], ["Ga", 0.6869, 0.3085, 0.7029], ["Ga", 0.4952, 0.9641, 0.8068], ["Dy", 0.019, 0.9911, 0.7015], ["O", 0.8388, 0.1744, 0.6212], ["Ga", 0.9693, 0.1091, 0.7645], ["O", 0.3234, 0.1596, 0.9581], ["Ga", 0.9866, 0.1612, 0.6376], ["O", 0.8414, 0.6754, 0.6198], ["Dy", 0.1177, 0.7946, 0.8512], ["O", 0.0146, 0.5174, 0.6217], ["O", 0.6576, 0.3189, 0.9607], ["O", 0.9673, 0.6031, 0.6725], ["O", 0.3641, 0.3829, 0.6751], ["O", 0.9572, 0.1148, 0.6741], ["Dy", 0.5066, 0.346, 0.6488], ["O", 0.5545, 0.674, 0.75], ["O", 0.1783, 0.0083, 0.838], ["Ga", 0.8338, 0.8187, 0.9523], ["O", 0.6278, 0.0047, 0.9116], ["O", 0.2943, 0.815, 0.6846], ["O", 0.147, 0.1561, 0.9066], ["O", 0.4966, 0.8066, 0.8612], ["Dy", 0.8271, 0.4782, 0.9345], ["O", 0.5409, 0.4704, 0.8014], ["Ga", 0.8459, 0.6395, 0.6923], ["O", 0.3917, 0.045, 0.8015], ["Ga", 0.2066, 0.7134, 0.7849], ["O", 0.1852, 0.9983, 0.6715], ["O", 0.336, 0.7029, 0.6226], ["O", 0.3562, 0.6728, 0.9634], ["Ga", 0.4413, 0.779, 0.6912], ["O", 0.6583, 0.3019, 0.6231], ["O", 0.5165, 0.2162, 0.6855], ["Dy", 0.1461, 0.6167, 0.7122], ["O", 0.5159, 0.0051, 0.6184], ["O", 0.9066, 0.7155, 0.8399], ["O", 0.8806, 0.2115, 0.7757], ["O", 0.7498, 0.4812, 0.7178], ["O", 0.3078, 0.2041, 0.7877], ["O", 0.6808, 0.7774, 0.8177], ["Ga", 0.0401, 0.3899, 0.7711], ["O", 0.8711, 0.8951, 0.9182], ["Dy", 0.7644, 0.0718, 0.7005], ["Ga", 0.2817, 0.2506, 0.7529], ["Ga", 0.3338, 0.6679, 0.8428], ["O", 0.6545, 0.5365, 0.6744], ["O", 0.6384, 0.2809, 0.7823], ["O", 0.5637, 0.8932, 0.7167], ["Ga", 0.204, 0.0159, 0.8001], ["O", 0.3337, 0.1793, 0.6211], ["O", 0.3178, 0.7584, 0.9122], ["O", 0.996, 0.7208, 0.7217], ["O", 0.4999, 0.5129, 0.6227], ["Ga", 0.5831, 0.538, 0.7666], ["O", 0.3514, 0.7761, 0.812], ["O", 0.018, 0.437, 0.914], ["Ga", 0.1768, 0.0265, 0.6344], ["O", 0.1726, 0.8262, 0.96], ["O", 0.8485, 0.8036, 0.683], ["O", 0.014, 0.9997, 0.7858], ["Ga", 0.3205, 0.8086, 0.9491], ["O", 0.1114, 0.8093, 0.7941], ["O", 0.5776, 0.9708, 0.7717], ["O", 0.0003, 0.9692, 0.9643], ["O", 0.993, 0.4959, 0.965], ["O", 0.4747, 0.9705, 0.9618], ["O", 0.9895, 0.4824, 0.7441], ["Dy", 0.1562, 0.719, 0.6453], ["Ga", 0.9437, 0.4376, 0.6562], ["Dy", 0.8383, 0.7702, 0.8802], ["O", 0.6689, 0.8132, 0.9636], ["Dy", 0.8815, 0.7842, 0.8005], ["O", 0.549, 0.6968, 0.9104], ["Ga", 0.5042, 0.8346, 0.8989], ["Dy", 0.8498, 0.0723, 0.9097]]}, "definitions": "The barrier for holes is the channel's valence edge less the insulator's, and that for electrons is the insulator's conduction edge less the channel's. By our own rule, the glass's valence edge passes over one filled level for every 20 anions, which in oxides usually puts it 0.2 to 0.7 eV under the highest, and with nitrogen can put it further. Its conduction edge passes over up to as many empty levels that are spread over fewer than ten atoms.", "run_times": ["r²SCAN and HSE06 on the channel's crystal in our DFT code (4 atoms): 11 s on 16 vCPUs (Intel Xeon).", "melt, quench and vibrations of the glass with PET-MAD, 6 runs (110 atoms): 1,735 to 2,980 s each on 4 vCPUs (AMD EPYC).", "r²SCAN relaxation of the glass in our DFT code, 6 runs (110 atoms): 299 to 1,157 s each on 16 vCPUs (Intel Xeon).", "levels of the glass in our DFT code, once with HSE06 and twice with dielectric-dependent PBE0, 6 runs (110 atoms): 525 to 899 s each on 16 vCPUs (Intel Xeon).", "melt and quench of the insulator on the channel with PET-MAD, 10 runs (297 atoms): 724 to 2,977 s each on 16 vCPUs (AMD EPYC, Intel Xeon).", "r²SCAN relaxation of the stack in our DFT code, 10 runs (387 atoms): 393 to 1,155 s each on 16 vCPUs (Intel Xeon)."]}